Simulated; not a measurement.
{"formula": "Ba3Ho2Cu2PtO10", "space_group": "C2/m", "property": "refractive index and optical absorption", "method": {"name": "r²SCAN by independent particles, moved to HSE06's gap, without excitons, local fields, phonons or spin–orbit coupling", "program": "our DFT code", "known_error": "We have no test on magnets or with 4f electrons held in the core, and in our tests on 54 other crystals with direct gaps over 1.2 eV, it missed the refractive index measured below the gap by 3% on average."}, "notes": ["The shift exceeds the gap that it corrects, so the strength of the absorption near the edge is uncertain. Where that absorption is strong, the index is uncertain too, even at long wavelengths. In a magnet one shift for all transitions is crude, and those within an ion's own shell, which colour many such crystals, are missing. If p, d or f levels of Pt form a band edge, spin–orbit coupling mixes them, which can brighten a weak or forbidden transition, though not one that parity forbids. The 4f electrons of Ho are held in the core, so every transition from or to them is missing, and the real crystal can absorb light below these onsets.", "The onsets share the error of HSE06's gap. In our tests on nine magnetic oxides of copper, HSE06's gap was always wider than the measured one, by 1.4 eV on average.", "The remaining notes are on the crystal's structure and ground state.", "Ho is calculated as trivalent, with its 4f electrons held in the core, so their moment and levels are left out. Its PAW file is pslibrary's, regenerated with an added f projector that was set by agreement with VASP.", "The ground state's values with spin–orbit coupling are our DFT code's without it, plus the changes that VASP finds in r²SCAN, since our DFT code can't add it with our PAW files that hold 4f electrons in the core.", "r²SCAN can choose the wrong magnetic order, or give one to a crystal that really has none."], "caution": "The crystal's structure or ground state is in some doubt; see the notes after the results.", "structure": {"cell": {"a": 12.441, "b": 5.807, "c": 7.375, "beta": 105.6}, "sites": [["Ba", "2a", 0, 0, 0], ["Ba", "4i", 0.1525, 0, 0.538], ["Ho", "4i", 0.311, 0, 0.1259], ["Cu", "4i", 0.4101, 0, 0.7995], ["Pt", "2d", 0, 0.5, 0.5], ["O", "4i", 0.333, 0, 0.4508], ["O", "8j", 0.0179, 0.2806, 0.7198], ["O", "8j", 0.1836, 0.2712, 0.1269]], "relaxed_in": "r²SCAN", "starting_structure": "a calculated one from the Materials Project"}, "values": {"refractive_index_at_long_wavelengths": 2.06, "electronic_permittivity": 4.24, "refractive_index_at_589_nm": 2.11, "refractive_index_at_589_nm_by_polarisation": {"at 45° from c": 2.06, "along b": 2.07, "at 29° from a": 2.2}, "birefringence_at_long_wavelengths": 0.118, "birefringence_at_589_nm": 0.145, "abbe_number": 27, "onset_of_direct_absorption_at_1_per_μm_eV": 3.51, "onset_above_band_gap_eV": 0.05, "onset_of_direct_absorption_at_10_per_μm_eV": 3.53, "direct_absorption_at_589_nm_per_μm": 0, "efficiency_of_an_ideal_solar_cell_0.5_μm_thick_by_direct_absorption_percent": 1.1}, "ground_state": {"method": "r²SCAN", "program": "our DFT code", "energy_above_hull_meV_per_atom": 0, "magnetic_order_without_4f_moments": "antiferromagnetic"}, "notes_on_the_results": {"notes": ["Every transition is moved up by 1.93 eV, which makes the least direct gap 3.51 eV, as in HSE06. The band gap in HSE06 is 3.45 eV, and without phonons nothing is absorbed between the two.", "The transition across r²SCAN's least direct gap, at Γ, is weak: its Kane energy 2|p|²/m is 0.08 eV, as a mean over polarisations. No transition at that point up to 3.0 eV higher has a mean Kane energy of 1 eV. But absorption is strong just above that gap, so the transition across the least direct gap doesn't describe the edge.", "The polarisations' onsets lie close together: their spread, from where one reaches 1 per μm to where all do, is 0.02 eV.", "Up to 11 eV, the mean ε₂, smoothed, has peaks of 1.2 at 5.1 eV, 4.8 at 7.0 eV and 4.8 at 8.5 eV.", "The remaining notes are on the crystal's structure and ground state.", "Without a U, the gap in r²SCAN of a compound with moments on an open d shell can be several times too narrow."]}, "run_times": {"this_property": ["Our DFT code, HSE06 single point with band energies (18 atoms, 30 k-points, bands at 5 k-points, spin-polarised): 6.8 min on 16 vCPUs (AMD EPYC).", "Our DFT code, r²SCAN single point with independent-particle optics, 2 runs (18 atoms, 162 k-points, spin-polarised): 71 s (1 k-point for the optics, 57 empty bands) and 13 min (85 empty bands) on 16 vCPUs (AMD EPYC).", "Together these used 5.5 vCPU-hours."]}}